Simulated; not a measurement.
{"formula": "Na3Er2PuS6", "space_group": "C2/m", "property": "refractive index and optical absorption", "method": {"name": "r²SCAN by independent particles, moved to HSE06's gap, without excitons, local fields, phonons or spin–orbit coupling", "program": "our DFT code", "known_error": "We have no test on magnets or with 4f electrons held in the core, and in our tests on 54 other crystals with direct gaps over 1.2 eV, it missed the refractive index measured below the gap by 3% on average."}, "notes": ["Spin–orbit coupling, which is left out, splits a partly filled f shell, and may change the gap and this spectrum markedly.", "The onsets share the error of HSE06's gap. We have no test on such magnets, and in our tests on four magnetic dioxides of actinides HSE06 missed the measured gap by 0.3 eV on average.", "The remaining notes are on the crystal's structure and ground state.", "Er is calculated as trivalent, with its 4f electrons held in the core, so their moment and levels are left out. Its PAW file is pslibrary's, regenerated with an added f projector that was set by agreement with VASP.", "A partly filled 5f shell has several states in r²SCAN, and a calculation can end in one that is up to 0.1 eV per atom above the lowest, with another gap and another ranking of the magnetic orders.", "r²SCAN puts the filled 5f levels of plutonium too high and the empty ones too low, so the real gap may be much wider than r²SCAN's.", "With spin–orbit coupling a gap in r²SCAN is usually too narrow, so it needn't be nearer the real one than the gap without.", "The ground state's values with spin–orbit coupling are our DFT code's without it, plus the changes that VASP finds in r²SCAN, since our DFT code can't add it with our PAW files that hold 4f electrons in the core.", "r²SCAN can choose the wrong magnetic order, or give one to a crystal that really has none."], "caution": "Some of these results are doubtful; see the notes after them.", "values": {"refractive_index_at_long_wavelengths": 2.14, "electronic_permittivity": 4.56, "refractive_index_at_589_nm": 2.21, "refractive_index_at_589_nm_by_polarisation": {"nearly perpendicular to the ab plane": 2.1, "at 5° from a": 2.27, "at 3° from b": 2.27}, "birefringence_at_long_wavelengths": 0.141, "birefringence_at_589_nm": 0.173, "abbe_number": null, "onset_of_direct_absorption_at_1_per_μm_eV": 3.01, "onset_above_band_gap_eV": 0.29, "onset_of_direct_absorption_at_10_per_μm_eV": 4.22, "direct_absorption_at_589_nm_per_μm": 0, "efficiency_of_an_ideal_solar_cell_0.5_μm_thick_by_direct_absorption_percent": 3.4}, "structure": {"cell": {"a": 6.915, "b": 11.937, "c": 6.992, "beta": 109.24}, "sites": [["Na", "2a", 0, 0, 0], ["Na", "4g", 0, 0.3336, 0], ["Er", "4h", 0, 0.1667, 0.5], ["Pu", "2d", 0, 0.5, 0.5], ["S", "4i", 0.2343, 0, 0.7284], ["S", "8j", 0.2467, 0.3295, 0.7273]], "relaxed_in": "r²SCAN", "starting_structure": "a calculated one from the Alexandria database"}, "ground_state": {"method": "r²SCAN", "program": "our DFT code", "energy_above_hull_meV_per_atom": 3, "magnetic_order_without_4f_moments": "antiferromagnetic", "kind_of_order_is_decided_in_this_method": false}, "notes_on_the_results": {"notes": ["Every transition is moved up by 1.71 eV, which makes the least direct gap 2.73 eV, as in HSE06. That is also its band gap, to within 0.02 eV.", "The transition across r²SCAN's least direct gap is forbidden or nearly so: its Kane energy 2|p|²/m is under 0.01 eV. The first transition at that point whose mean Kane energy is 1 eV or more lies 2.81 eV higher.", "Some polarisation reaches 1 per μm at 2.89 eV, but from 3.08 to 3.32 eV none does, and only at 3.36 eV do they all. The first polarisation lies at 40° from a and the last at 10° from c, 90° apart. In between, the strongest absorption falls back to 0.19 per μm, at 3.10 eV.", "Up to 10 eV, the mean ε₂, smoothed by 0.1 eV, has peaks of 1.8 at 4.5 eV, 5.8 at 6.1 eV and 8.5 at 8.9 eV.", "The mean index rises by 0.0657 from 656 to 486 nm, for an Abbe number of 18.5, which doesn't count, since the crystal absorbs at or near those wavelengths.", "Sunlight (AM1.5G) offers 3.8 mA/cm² above the band gap of 2.72 eV, of which a film 500 nm thick on a mirror, with no reflection at its front, absorbs 1.6. With only the radiative loss of a perfect absorber with that gap, a film's efficiency would be 3.4%. That is as uncertain as the absorption near the edge.", "The shift exceeds the gap that it corrects, so the strength of the absorption near the edge is uncertain. Where that absorption is strong, the index is uncertain too, even at long wavelengths. In a magnet one shift for all transitions is crude, and those within an ion's own shell, which colour many such crystals, are missing. With Pu, spin–orbit coupling could lower the edge by anything from almost nothing to about 1.2 eV, and no value from this spectrum is corrected for that. If p, d or f levels of Pu form a band edge, spin–orbit coupling mixes them, which can brighten a weak or forbidden transition, though not one that parity forbids, and can shrink the spread between polarisations. The 4f electrons of Er are held in the core, so every transition from or to them is missing, and the real crystal can absorb light below these onsets. r²SCAN misplaces the f levels of Pu, so the transitions from or to them are unreliable.", "A weaker band lies below the main absorption, and the onset at 1 per μm may be either's.", "The remaining notes are on the crystal's structure and ground state.", "The ground state's moments on plutonium are the spins alone, without the orbital moments that spin–orbit coupling brings. The real moments on plutonium, and their order, may be quite different, or they may vanish.", "The magnetic order is undecided, since the lowest states are too close to rank with confidence.", "The ground state's band edges weren't searched for again with spin–orbit coupling, so its gap with that may be too wide."]}, "run_times": {"this_property": ["Our DFT code, HSE06 single point with band energies, 2 runs (24 atoms, 18 k-points, bands at 7 k-points, spin-polarised): 21 to 27 min each on 32 vCPUs (AMD EPYC).", "Our DFT code, PBEsol+U single point, 2 runs (24 atoms, 8 k-points, spin-polarised): 11 s to 3.4 min each on 4 vCPUs (AMD EPYC).", "Our DFT code, PBEsol+U search for the lowest filling of the orbitals (24 atoms, 8 k-points, spin-polarised, light settings): 2.4 min on 4 vCPUs (AMD EPYC).", "Our DFT code, r²SCAN single point with independent-particle optics (24 atoms, 90 k-points, 146 empty bands, k·p interpolation between the k-points, spin-polarised): 26 min on 32 vCPUs (AMD EPYC).", "Our DFT code, r²SCAN single point with independent-particle optics (24 atoms, 90 k-points, 1 k-point for the optics, 79 empty bands, spin-polarised): 2.0 min on 16 vCPUs (AMD EPYC).", "Together these used 41 vCPU-hours."]}}